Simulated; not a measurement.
{"series": "Core levels of the products of the adsorption of compounds of W on hydroxylated monoclinic HfO₂(-111), with 2.3 terminal OH and 2.3 bridging OH per nm²", "what_changes": "the ligands", "about": "These values are gathered from the members' own records, and the series may have further members that aren't given here. A pair of members is compared in the methods that have both. The methods disagree on it if two put it in opposite orders, each by more than any stated margin, and it's otherwise too close to tell if one is within that margin. Signs are counted likewise. A percentage is null where the mean size is within the margin. Agreement between methods doesn't show that they're right.", "quantities": [{"quantity": "W 4f7/2 binding energy from the clean face's vacuum level, in eV", "methods_and_checks": ["Plane-wave PAW DFT in VASP 6.6.1, as the difference of total energies with and without a core hole, corrected on a surface for the hole's periodic images. Each functional takes the same structure, which r²SCAN+rVV10 in our DFT code relaxed, mostly from a learned potential's proposal. Each element's binding energies are tied to one measured line, so the functionals' agreement on their size shows little, and it's their changes between members that test them. The runs have a frozen core, and on our test molecules r²SCAN's 2p shifts of Al, Si, P and S were on average 6 to 7% larger than all-electron PySCF's, by up to 0.6 eV, and some metals' were off by as large a share or more. A small shift whose initial- and final-state parts nearly cancel can be off by a larger one. A member with unlike atoms of an element gives the sort that its note names. Unless the quantity names an element, that atom can be of another element from one member to the next, as the one that binds comes first. Outside metals each face has its own zero, its vacuum level, so a change of binding energy between faces includes that of their potentials, and spectra wouldn't show it as it stands. Members can differ in their site and coverage, and their own records have the known errors."], "members": [{"member": "WCl6", "note": "4f7/2 of W in Cl5W, bonded to 5 Cl, and to O of the surface; its own record has a doubt; its sort is unchecked against measurements. Its energy was slow to settle, probably as electrons drifted into a level that the hole pulls down, so every functional's value may include some or all of that transfer.", "r²SCAN": 41.03, "HSE06": 41.55, "PBEsol": 40.54}, {"member": "W(NtBu)2(NMe2)2", "note": "4f7/2 of W in C12H30N4W, bonded to 4 N, and to 2 O of the surface; its sort is unchecked against measurements", "r²SCAN": 38.53, "HSE06": 38.71, "PBEsol": 38.21}], "agreement": {"margin": 0.1, "all methods": {"on_each_member's_sign": {"agree": 2, "disagree": 0}, "on_each_pair's_order": {"agree": 1, "disagree": 0}}, "HSE06 against r²SCAN": {"on_each_member's_sign": {"agree": 2, "disagree": 0}, "on_each_pair's_order": {"agree": 1, "disagree": 0}, "mean_difference": 0.35, "mean_absolute_difference_as_percent_of_the_mean_size": 0.9, "mean_absolute_difference_in_changes_between_members_as_percent_of_their_mean_size": 13.6}, "PBEsol against r²SCAN": {"on_each_member's_sign": {"agree": 2, "disagree": 0}, "on_each_pair's_order": {"agree": 1, "disagree": 0}, "mean_difference": -0.405, "mean_absolute_difference_as_percent_of_the_mean_size": 1.0, "mean_absolute_difference_in_changes_between_members_as_percent_of_their_mean_size": 6.8}}}, {"quantity": "shift of the named atom's line from the free molecule's, in eV", "methods_and_checks": ["Plane-wave PAW DFT in VASP 6.6.1, as the difference of total energies with and without a core hole, corrected on a surface for the hole's periodic images. Each functional takes the same structure, which r²SCAN+rVV10 in our DFT code relaxed, mostly from a learned potential's proposal. Each element's binding energies are tied to one measured line, so the functionals' agreement on their size shows little, and it's their changes between members that test them. The runs have a frozen core, and on our test molecules r²SCAN's 2p shifts of Al, Si, P and S were on average 6 to 7% larger than all-electron PySCF's, by up to 0.6 eV, and some metals' were off by as large a share or more. A small shift whose initial- and final-state parts nearly cancel can be off by a larger one. A member with unlike atoms of an element gives the sort that its note names. Unless the quantity names an element, that atom can be of another element from one member to the next, as the one that binds comes first. Outside metals each face has its own zero, its vacuum level, so a change of binding energy between faces includes that of their potentials, and spectra wouldn't show it as it stands. Members can differ in their site and coverage, and their own records have the known errors."], "members": [{"member": "WCl6", "note": "4f7/2 of W in Cl5W, bonded to 5 Cl, and to O of the surface; counted from free WCl6's W bonded to 6 Cl; its own record has a doubt; its sort is unchecked against measurements. Its energy was slow to settle, probably as electrons drifted into a level that the hole pulls down, so every functional's value may include some or all of that transfer.", "r²SCAN": -2.13, "HSE06": -2.0, "PBEsol": -2.09}, {"member": "W(NtBu)2(NMe2)2", "note": "4f7/2 of W in C12H30N4W, bonded to 4 N, and to 2 O of the surface; counted from free W(NtBu)2(NMe2)2's W bonded to 4 N; its sort is unchecked against measurements", "r²SCAN": 0.39, "HSE06": 0.39, "PBEsol": 0.34}], "agreement": {"margin": 0.1, "all methods": {"on_each_member's_sign": {"agree": 2, "disagree": 0}, "on_each_pair's_order": {"agree": 1, "disagree": 0}}, "HSE06 against r²SCAN": {"on_each_member's_sign": {"agree": 2, "disagree": 0}, "on_each_pair's_order": {"agree": 1, "disagree": 0}, "mean_difference": 0.065, "mean_absolute_difference_as_percent_of_the_mean_size": 5.2, "mean_absolute_difference_in_changes_between_members_as_percent_of_their_mean_size": 5.2}, "PBEsol against r²SCAN": {"on_each_member's_sign": {"agree": 2, "disagree": 0}, "on_each_pair's_order": {"agree": 1, "disagree": 0}, "mean_difference": -0.005, "mean_absolute_difference_as_percent_of_the_mean_size": 3.6, "mean_absolute_difference_in_changes_between_members_as_percent_of_their_mean_size": 3.6}}}, {"quantity": "shift from the substrate's own line, of a surface atom that the species has changed, in eV", "methods_and_checks": ["Plane-wave PAW DFT in VASP 6.6.1, as the difference of total energies with and without a core hole, corrected on a surface for the hole's periodic images. Each functional takes the same structure, which r²SCAN+rVV10 in our DFT code relaxed, mostly from a learned potential's proposal. Each element's binding energies are tied to one measured line, so the functionals' agreement on their size shows little, and it's their changes between members that test them. The runs have a frozen core, and on our test molecules r²SCAN's 2p shifts of Al, Si, P and S were on average 6 to 7% larger than all-electron PySCF's, by up to 0.6 eV, and some metals' were off by as large a share or more. A small shift whose initial- and final-state parts nearly cancel can be off by a larger one. A member with unlike atoms of an element gives the sort that its note names. Unless the quantity names an element, that atom can be of another element from one member to the next, as the one that binds comes first. Outside metals each face has its own zero, its vacuum level, so a change of binding energy between faces includes that of their potentials, and spectra wouldn't show it as it stands. Members can differ in their site and coverage, and their own records have the known errors."], "members": [{"member": "WCl6", "note": "4f7/2 of surface Hf bonded to 6 O, and to Cl of the species; its sort is unchecked against measurements", "r²SCAN": 0.07, "HSE06": 0.07, "PBEsol": 0.05}, {"member": "W(NtBu)2(NMe2)2", "note": "4f7/2 of surface Hf bonded to 6 O, and to N of the species; its sort is unchecked against measurements", "r²SCAN": 0.05, "HSE06": 0.07, "PBEsol": 0.05}], "agreement": {"margin": 0.1, "all methods": {"on_each_member's_sign": {"agree": 0, "disagree": 0, "too_close_to_tell": 2}, "on_each_pair's_order": {"agree": 0, "disagree": 0, "too_close_to_tell": 1}}, "HSE06 against r²SCAN": {"on_each_member's_sign": {"agree": 0, "disagree": 0, "too_close_to_tell": 2}, "on_each_pair's_order": {"agree": 0, "disagree": 0, "too_close_to_tell": 1}, "mean_difference": 0.01, "mean_absolute_difference_as_percent_of_the_mean_size": null, "mean_absolute_difference_in_changes_between_members_as_percent_of_their_mean_size": null}, "PBEsol against r²SCAN": {"on_each_member's_sign": {"agree": 0, "disagree": 0, "too_close_to_tell": 2}, "on_each_pair's_order": {"agree": 0, "disagree": 0, "too_close_to_tell": 1}, "mean_difference": -0.01, "mean_absolute_difference_as_percent_of_the_mean_size": null, "mean_absolute_difference_in_changes_between_members_as_percent_of_their_mean_size": null}}}]}